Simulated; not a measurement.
{"formula": "Sm2O3", "space_group": "Ia-3", "property": "effective masses", "method": {"name": "r²SCAN without spin–orbit coupling or phonons, as the bare bands' conductivity masses, averaged over each edge's carriers at 300 K", "program": "Our DFT code and BoltzTraP2 26.3.1"}, "notes": ["The distance to the next band is the least at one k-point, among the states within 0.1 eV of the edge.", "Real 4f levels, which are left out, can lie within the gap, and then take the place of a band edge.", "Coordinates of k are in the reciprocal axes of the conventional cell.", "The remaining notes are on the crystal's structure and ground state.", "Sm is calculated as trivalent, with its 4f electrons held in the core, so their moment and levels are left out. Its PAW file is pslibrary's, regenerated with an added f projector that was set by agreement with VASP.", "Sm's empty 4f level may really lie below the conduction band, and narrow the gap.", "The gap in r²SCAN is usually too narrow, unless a real 4f level lies inside it."], "caution": "Some of these results are doubtful; see the notes after them.", "values": {"electron_mass_mₑ": 0.55, "electron_density_of_states_mass_mₑ": 0.53, "effective_density_of_conduction_states_at_300_K_per_cm3": 9.8e+18, "conduction_bottom_at": "Γ", "distance_to_the_next_conduction_band_eV": 0.5, "hole_mass_mₑ": 5.5, "hole_density_of_states_mass_mₑ": 13, "effective_density_of_valence_states_at_300_K_per_cm3": 1.2e+21, "valence_top_at": "near k = (0.5, 0, 0)", "distance_to_the_next_valence_band_eV": 0.0}, "structure": {"cell": {"a": 10.933}, "sites": [["Sm", "8a", 0, 0, 0], ["Sm", "24d", 0.2814, 0, 0.25], ["O", "48e", 0.0998, 0.1408, 0.6289]], "relaxed_in": "r²SCAN", "starting_structure": "a calculated one from the Materials Project"}, "ground_state": {"method": "r²SCAN", "program": "our DFT code", "energy_above_hull_meV_per_atom": 0, "magnetic_order_without_4f_moments": "none"}, "notes_on_the_results": {"on_the_method": {"known_error": "We have no test on bands as narrow as its holes', whose masses depend strongly on the functional, and whose real carriers often hop as small polarons."}}, "run_times": {"this_property": ["Our DFT code, r²SCAN single point with band energies, 6 runs (40 atoms, 3×3×3 k-mesh): from 10 s (bands at 11 k-points) to 1.7 min (bands at 320 k-points) on 16 vCPUs (AMD EPYC), summing to 5.0 min.", "BoltzTraP2, band interpolation and Boltzmann transport (40 atoms, 21 bands, 234 irreducible k-points): 12 s on 4 vCPUs (AMD EPYC).", "Together these used 80 vCPU-minutes."]}}